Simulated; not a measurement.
{"formula": "AgBiF4", "space_group": "I4_1/amd", "property": "band gap under pressure", "method": {"name": "r²SCAN, from cells of slightly less and more volume with the shape and atoms relaxed, at 0 K", "program": "dft", "known_error": "In our tests of r²SCAN on nine mostly stiff crystals without moments, the gap's dE/d ln V was on average 1.0 eV from the measured one and its dE/dP 7 meV per GPa, though a soft crystal's error per GPa can be many times that."}, "notes": ["The slopes leave out spin–orbit coupling, which can change them.", "The remaining notes are on the crystal's structure and ground state.", "r²SCAN puts Cu's and Ag's filled d levels too high, so such a compound's gap is typically 1 to 2 eV too narrow, and can close.", "With spin–orbit coupling a gap in r²SCAN is usually too narrow, so it needn't be nearer the real one than the gap without."], "caution": "Some of these results are doubtful; see the notes after them.", "structure": {"origin_choice": 2, "cell": {"a": 5.708, "c": 11.148}, "sites": [["Ag", "4a", 0, 0.75, 0.125], ["Bi", "4b", 0, 0.25, 0.375], ["F", "16f", 0.2728, 0, 0]], "relaxed_in": "r²SCAN", "starting_structure": "a calculated one from the Open Quantum Materials Database"}, "values": {"gap_slope_with_pressure_meV_per_GPa": -11.1, "gap_slope_with_log_volume_eV": 0.92, "least_direct_gap_slope_with_log_volume_eV": 0.76, "hydrostatic_bulk_modulus_GPa": 82.7}, "ground_state": {"method": "r²SCAN", "program": "dft", "energy_above_hull_meV_per_atom": 17, "band_gap_eV": 3.38, "band_gap_with_spin_orbit_eV": 2.8, "magnetic_order": "none"}, "notes_on_the_results": {"notes": ["With 2% less and more volume (steps of 0.02 in ln V), and the shape and atoms relaxed, the pressure changes by +1.74 and −1.57 GPa, which is a bulk modulus of 82.7 GPa. Each 1% of volume changes a by 0.38% and c by 0.25%.", "The r²SCAN gap changes by −18 meV when squeezed and by +18 meV when stretched, so dE/d ln V is 0.92 eV and dE/dP is −11.1 meV per GPa.", "The least direct gap changes by −15 meV when squeezed and by +15 meV when stretched, so its dE/d ln V is 0.76 eV and its dE/dP is −9.2 meV per GPa.", "A slope of under 1 eV in the volume is within the method's error, so even its sign is unsure."]}, "run_times": {"this_property": ["r²SCAN relaxation in a fixed cell, 5 runs (12 atoms, 200 k-points): from 6 s (1 step) to 10 s (3 steps) on 16 vCPUs (AMD EPYC), summing to 39 s.", "r²SCAN single point with band energies, 3 runs (12 atoms, 75 k-points, bands at 39 k-points): 8 to 9 s each on 4 vCPUs (AMD EPYC), summing to 26 s.", "Together these used 12 vCPU-minutes."]}}